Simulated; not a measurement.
{"formula": "Cs3Sn2I4Cl3", "space_group": "Imm2", "property": "orbital make-up of the electronic states", "method": {"name": "r²SCAN+rVV10, with Löwdin's projections of the states", "program": "our DFT code", "known_error": "In our tests on 61 crystals, our DFT code and VASP agreed within 0.05 eV on a centre and 1 point on a share nine times in ten, but another choice of orbitals often changes a share by 10 to 60% of itself, and typically moves a centre by 0.1 eV, or by 0.3 for an early metal's d and 0.7 for a metal's p."}, "notes": ["Our DFT code projects the states on free atoms' orbitals, made orthogonal by Löwdin's method, and our own script averages over energy, so counts and shares are approximate.", "A shell's centre is the mean energy of the middle 80% of its filled states, over all its element's atoms, and its marks are the means around their 10% and 90% points. Its count includes its share of the bonds, so a formally empty shell has one too.", "Energies are from the valence-band top, and states are counted down to −17 eV. A shell may have gaps between its marks, so its centre is a mean and needn't be a level. Weight in a distant band can pull a mark far out, and the centre too.", "The shares of the highest filled and the lowest empty state are means over any states that are degenerate with them. Those within 0.3 eV can differ, since a flatter band nearby can outweigh that state.", "The rest of the states lies in shells that aren't named, such as most elements' outer s, or in no orbital, as between the atoms. Most metals' empty p shells aren't projected on, so their neighbours' counts and shares take in part of that weight.", "The empty d shell of Cs isn't projected on, so the other atoms' shares take in part of that weight.", "These states are calculated without spin–orbit coupling, which would split Cs 5p, I 5p and Sn 5p.", "The remaining notes are on the crystal's structure and ground state.", "With spin–orbit coupling a gap in r²SCAN+rVV10 is usually too narrow, so it needn't be nearer the real one than the gap without."], "caution": "The crystal's structure or ground state is in some doubt; see the notes after the results.", "structure": {"cell": {"a": 5.552, "b": 30.198, "c": 6.16}, "sites": [["Cs", "2a", 0, 0, 0], ["Cs", "4d", 0, 0.1771, 0.122], ["Sn", "4d", 0, 0.4064, 0.1253], ["I", "4d", 0, 0.3027, 0.1228], ["I", "4d", 0, 0.4125, 0.6287], ["Cl", "2b", 0, 0.5, 0.1338], ["Cl", "4d", 0, 0.0948, 0.6373]], "relaxed_in": "r²SCAN+rVV10", "starting_structure": "a calculated one from the Alexandria database"}, "values": {"filled_shells": {"Cs 5p": {"electrons_per_atom": 6.0, "centre_eV": -8.94, "lower_mark_eV": -9.0, "upper_mark_eV": -8.8}, "Sn 5s": {"electrons_per_atom": 1.9, "centre_eV": -6.06, "lower_mark_eV": -9.3, "upper_mark_eV": -1.2}, "Sn 5p": {"electrons_per_atom": 1.6, "centre_eV": null, "lower_mark_eV": null, "upper_mark_eV": -2.3}, "I 5p": {"electrons_per_atom": 5.5, "centre_eV": -2.72, "lower_mark_eV": -4.4, "upper_mark_eV": -2.0}, "Cl 3p": {"electrons_per_atom": 5.6, "centre_eV": -3.76, "lower_mark_eV": -5.5, "upper_mark_eV": -2.7}}, "shares_within_0.3_eV_of_the_valence_band_top_percent": {"I 5p": 37, "Sn 5s": 35, "Cl 3p": 18, "Sn 5p": 7, "the rest": 3}, "shares_within_0.3_eV_of_the_conduction_band_bottom_percent": {"Sn 5p": 80, "I 5p": 4, "Cl 3p": 1, "the rest": 14}, "shares_of_the_highest_filled_state_percent": {"I 5p": 38, "Sn 5s": 38, "Cl 3p": 20, "Sn 5p": 2, "the rest": 2}, "shares_of_the_lowest_empty_state_percent": {"Sn 5p": 82, "I 5p": 2, "the rest": 15}}, "ground_state": {"method": "r²SCAN+rVV10", "program": "our DFT code", "energy_above_hull_meV_per_atom": 35, "magnetic_order": "none"}, "notes_on_the_results": {"notes": ["Part of Sn 5p lies far down, among the s bands, which pull its lower mark down to −14.6 eV, and can pull its centre too, which comes out at −5.52 eV, so neither is given as a value.", "The highest energy at which Cs 5p holds most of the states is −8.82 eV, and the next band begins 0.15 eV above that.", "The remaining notes are on the crystal's structure and ground state.", "At its size, the gap in r²SCAN+rVV10 is typically 20 to 40% too narrow, by our tests, and can be under half the real one."]}, "run_times": {"this_property": ["Our DFT code, r²SCAN+rVV10 single point with density of states (12 atoms, 5×5×5 k-mesh, 10×10×10 k-mesh for the density of states): 1.9 min on 16 vCPUs (Intel Xeon)."]}}